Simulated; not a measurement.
{"formula": "SrMg2AuSn", "space_group": "I4mm", "property": "orbital make-up of the electronic states", "method": {"name": "r²SCAN, with Löwdin's projections of the states", "program": "our DFT code", "known_error": "In our tests on 61 crystals, our DFT code and VASP agreed within 0.05 eV on a centre and 1 point on a share nine times in ten, but another choice of orbitals often changes a share by 10 to 60% of itself, and typically moves a centre by 0.1 eV, or by 0.3 for an early metal's d and 0.7 for a metal's p."}, "notes": ["Our DFT code projects the states on free atoms' orbitals, made orthogonal by Löwdin's method, and our own script averages over energy, so counts and shares are approximate.", "A shell's centre is the mean energy of the middle 80% of its filled states, over all its element's atoms, and its marks are the means around their 10% and 90% points. Its count includes its share of the bonds, so a formally empty shell has one too.", "Energies are from the Fermi level, and states are counted down to −12 eV, or −17 for Sn 5s and Sn 5p. A shell may have gaps between its marks, so its centre is a mean and needn't be a level. Weight in a distant band can pull a mark far out, and the centre too.", "Densities of states are of both spins, and are converged to about 5%, except beside narrow peaks and in dips. Those at the Fermi level are averaged over about 0.1 eV, so beside a steep edge they take in its tail.", "The empty d shell of Sr is projected on for the shares, and not for the counts.", "The d shell of Sr is wide enough to take in part of the neighbours' states, so its weight at the Fermi level can be too high.", "These states are calculated without spin–orbit coupling, which would split Au 5d and Sn 5p."], "caution": "Some of these results are doubtful; see the notes after them.", "values": {"filled_shells": {"Au 5d": {"electrons_per_atom": 9.8, "centre_eV": -4.76, "lower_mark_eV": -5.1, "upper_mark_eV": -4.4}, "Sn 5s": {"electrons_per_atom": 1.7, "centre_eV": -7.18, "lower_mark_eV": -8.2, "upper_mark_eV": -3.0}, "Sn 5p": {"electrons_per_atom": 4.2, "centre_eV": -1.78, "lower_mark_eV": -4.4, "upper_mark_eV": -0.4}}, "states_at_the_fermi_level_per_eV_per_atom": 0.41, "mean_states_per_eV_per_atom_in_ranges_from_the_fermi_level": {"−1.5 to 0 eV": 0.51, "−0.3 to 0 eV": 0.5, "0 to 0.3 eV": 0.37, "0 to 1.5 eV": 0.3}, "shares_at_the_fermi_level_percent": {"Sr 4d": 28, "Sn 5p": 27, "Au 5d": 2, "Sn 5s": 1, "the rest": 42}, "states_at_the_fermi_level_per_eV_per_atom_of_its_element": {"Sr 4d": 0.56, "Au 5d": 0.05, "Sn 5s": 0.025, "Sn 5p": 0.55}}, "structure": {"cell": {"a": 4.602, "c": 12.138}, "sites": [["Sr", "2a", 0, 0, 0], ["Mg", "4b", 0, 0.5, 0.2479], ["Au", "2a", 0, 0, 0.622], ["Sn", "2a", 0, 0, 0.3948]], "relaxed_in": "r²SCAN", "starting_structure": "a calculated one from the Open Quantum Materials Database"}, "ground_state": {"method": "r²SCAN", "program": "our DFT code", "energy_above_hull_meV_per_atom": 47, "magnetic_order": "none"}, "notes_on_the_results": {"notes": ["Within 1.5 eV of the Fermi level the density of states, per eV and atom and averaged over about 0.1 eV, is highest (0.62) at −0.35 eV. It stays above half of that from −2.33 to +0.62 eV, which reaches beyond those 1.5 eV. Within 1.5 eV of the Fermi level it is lowest (0.23) at +1.15 eV.", "The rest of the states lies in shells that aren't named, such as most elements' outer s, or in no orbital, as between the atoms. At the Fermi level it is so large that the named shells are a poor description. Most metals' empty p shells aren't projected on, so their neighbours' counts and shares take in part of that weight."]}, "run_times": {"this_property": ["Our DFT code, r²SCAN single point with density of states, 2 runs (5 atoms, 8×8×8 k-mesh, 15×15×15 k-mesh for the density of states): 54 to 55 s each on 4 vCPUs (AMD EPYC).", "Of these, the runs added for the analysis of the shells (methods run: r²SCAN) used 3.7 vCPU-minutes.", "Of these, the runs added for the analysis of the Fermi level (methods run: r²SCAN) used 3.6 vCPU-minutes.", "A calculation may also rest on runs that weren't added for it."]}}